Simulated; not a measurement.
{"formula": "Ca11InSb9", "space_group": "Iba2", "property": "band gap", "method": {"name": "HSE06, without phonons or spin–orbit coupling, but for the values that name the coupling", "program": "dft", "known_error": "In our tests on 150 semiconductors to which it gave 1 to 4 eV, HSE06 missed the measured gap by 0.3 eV on average, and was up to about 1 eV too narrow in ionic ones."}, "notes": ["HSE06's band edges were sought on its k-mesh, at points where the ground state's bands lie at or near their edges, and where its own levels pointed to a narrower gap. So a place that symmetry doesn't fix is usually taken from those bands, and is only rough.", "The change that spin–orbit coupling makes to the gap is from HSE06 made self-consistent with it.", "In our tests on 16 gaps under 4 eV, HSE06 with the coupling was 0.2 eV narrower than measured on average, and it can be 1 eV narrower in an ionic crystal.", "Coordinates of k are in the reciprocal axes of the conventional cell."], "structure": {"cell": {"a": 11.833, "b": 12.521, "c": 16.728}, "sites": [["Ca", "4a", 0, 0, 0], ["Ca", "8c", 0.073, 0.2779, 0.0173], ["Ca", "8c", 0.088, 0.2733, 0.3351], ["Ca", "8c", 0.1632, 0.1765, 0.6763], ["Ca", "8c", 0.1836, 0.4431, 0.8039], ["Ca", "8c", 0.1826, 0.447, 0.5463], ["In", "4a", 0, 0, 0.2833], ["Sb", "4b", 0, 0.5, 0.424], ["Sb", "8c", 0.0356, 0.3914, 0.1784], ["Sb", "8c", 0.1352, 0.1189, 0.1705], ["Sb", "8c", 0.1512, 0.1431, 0.8664], ["Sb", "8c", 0.1753, 0.1769, 0.4938]], "relaxed_in": "r²SCAN+rVV10", "starting_structure": "a calculated one from the Materials Project"}, "values": {"band_gap_eV": 1.36, "gap_type": "indirect, but nearly direct", "valence_top_at": "near k = (0, 0.17, 0)", "conduction_bottom_at": "near k = (0.08, 0.61, 0.08)", "least_direct_gap_eV": 1.38, "least_direct_gap_at": "near k = (0.34, 0.48, 0)", "band_gap_with_spin_orbit_eV": 1.25, "gap_type_with_spin_orbit": "indirect", "least_direct_gap_with_spin_orbit_eV": 1.33}, "ground_state": {"method": "r²SCAN+rVV10", "program": "dft", "energy_above_hull_meV_per_atom": 0, "band_gap_eV": 1.12, "band_gap_with_spin_orbit_eV": 1.03, "magnetic_order": "none"}, "notes_on_the_results": {"notes": ["At their nearest, the two edges' k-points lie 0.23 Å⁻¹ apart."]}, "run_times": {"this_property": ["HSE06 single point with band energies, 2 runs (42 atoms, 4 k-points): 1.9 min (bands at 3 k-points) and 2.9 min (bands at 6 k-points) on 32 vCPUs (AMD EPYC).", "HSE06+SOC single point with band energies (42 atoms, 4 k-points, bands at 3 k-points): 40 min on 32 vCPUs (Intel Xeon).", "Together these used 24 vCPU-hours."]}}